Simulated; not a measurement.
{"formula": "CaYIn2Te4", "space_group": "P2/m", "property": "orbital make-up of the electronic states", "method": {"name": "r²SCAN+rVV10, with Löwdin's projections of the states", "program": "our DFT code", "known_error": "In our tests on 61 crystals, our DFT code and VASP agreed within 0.05 eV on a centre and 1 point on a share nine times in ten, but another choice of orbitals often changes a share by 10 to 60% of itself, and typically moves a centre by 0.1 eV, or by 0.3 for an early metal's d and 0.7 for a metal's p."}, "notes": ["Our DFT code projects the states on free atoms' orbitals, made orthogonal by Löwdin's method, and our own script averages over energy, so counts and shares are approximate.", "A shell's centre is the mean energy of the middle 80% of its filled states, over all its element's atoms, and its marks are the means around their 10% and 90% points. Its count includes its share of the bonds, so a formally empty shell has one too.", "Energies are from the Fermi level, and states are counted down to −17 eV. A shell may have gaps between its marks, so its centre is a mean and needn't be a level. Weight in a distant band can pull a mark far out, and the centre too.", "Densities of states are of both spins, and are converged to about 5%, except beside narrow peaks and in dips. Those at the Fermi level are averaged over about 0.1 eV, so beside a steep edge they take in its tail.", "The rest of the states lies in shells that aren't named, such as most elements' outer s, or in no orbital, as between the atoms. Most metals' empty p shells aren't projected on, so their neighbours' counts and shares take in part of that weight.", "The empty d shell of Ca is projected on for the shares, and not for the counts.", "The d shells of Ca and Y are wide enough to take in part of the neighbours' states, so their weight in the filled states and at the Fermi level can be too high.", "These states are calculated without spin–orbit coupling, which would split In 5p and Te 5p."], "values": {"filled_shells": {"Y 4d": {"electrons_per_atom": 1.9, "centre_eV": null, "lower_mark_eV": null, "upper_mark_eV": -0.6}, "In 5s": {"electrons_per_atom": 1.7, "centre_eV": -3.68, "lower_mark_eV": -6.4, "upper_mark_eV": -0.3}, "In 5p": {"electrons_per_atom": 1.3, "centre_eV": null, "lower_mark_eV": null, "upper_mark_eV": -2.0}, "Te 5s": {"electrons_per_atom": 1.7, "centre_eV": -11.06, "lower_mark_eV": -11.5, "upper_mark_eV": -9.6}, "Te 5p": {"electrons_per_atom": 4.7, "centre_eV": -2.55, "lower_mark_eV": -4.6, "upper_mark_eV": -1.2}}, "states_at_the_fermi_level_per_eV_per_atom": 0.45, "mean_states_per_eV_per_atom_in_ranges_from_the_fermi_level": {"−1.5 to 0 eV": 0.37, "−0.3 to 0 eV": 0.33, "0 to 0.3 eV": 0.3, "0 to 1.5 eV": 0.1}, "shares_at_the_fermi_level_percent": {"In 5s": 37, "Te 5p": 37, "Y 4d": 10, "Ca 3d": 9, "In 5p": 2, "Te 5s": 2, "the rest": 3}, "states_at_the_fermi_level_per_eV_per_atom_of_its_element": {"Ca 3d": 0.32, "Y 4d": 0.37, "In 5s": 0.68, "In 5p": 0.034, "Te 5s": 0.016, "Te 5p": 0.33}}, "structure": {"cell": {"a": 7.697, "b": 4.384, "c": 8.021, "beta": 108.28}, "sites": [["Ca", "1a", 0, 0, 0], ["Y", "1e", 0.5, 0.5, 0], ["In", "1f", 0, 0.5, 0.5], ["In", "1g", 0.5, 0, 0.5], ["Te", "2m", 0.2643, 0, 0.7655], ["Te", "2n", 0.2579, 0.5, 0.2411]], "relaxed_in": "r²SCAN+rVV10", "starting_structure": "a calculated one from the Alexandria database"}, "ground_state": {"method": "r²SCAN+rVV10", "program": "our DFT code", "energy_above_hull_meV_per_atom": 86, "magnetic_order": "none"}, "notes_on_the_results": {"notes": ["Part of Y 4d lies far down, among the s bands, which pull its lower mark down to −9.3 eV, and can pull its centre too, which comes out at −2.93 eV, so neither is given as a value.", "Part of In 5p lies far down, among the s bands, which pull its lower mark down to −11.2 eV, and can pull its centre too, which comes out at −4.70 eV, so neither is given as a value.", "Within 1.5 eV of the Fermi level the density of states, per eV and atom and averaged over about 0.1 eV, is highest (0.66) at the lower end of that range. Within 1.5 eV of the Fermi level it is lowest (0.009) at +1.15 eV."]}, "run_times": {"this_property": ["Our DFT code, r²SCAN+rVV10 single point with density of states, 2 runs (8 atoms, 200 k-points, 1,215-point k-mesh for the density of states): 33 to 36 s each on 16 vCPUs (AMD EPYC).", "Of these, the runs added for the analysis of the shells (methods run: r²SCAN+rVV10) used 9.6 vCPU-minutes.", "Of these, the runs added for the analysis of the Fermi level (methods run: r²SCAN+rVV10) used 8.8 vCPU-minutes.", "A calculation may also rest on runs that weren't added for it."]}}